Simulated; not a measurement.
{"material": "amorphous Ga₀.₈Si₀.₂O₁.₁₆N₀.₂₉ on GaAs", "family": "amorphous insulators on silicon, germanium and other cubic channels", "design": {"channel": "GaAs", "host": "Ga", "guest": "Si", "share": 0.2, "nitrogen": 0.2}, "what": "one periodic stack of amorphous Ga₀.₈Si₀.₂O₁.₁₆N₀.₂₉ and GaAs(001), with two interfaces", "formula": "Ga100As40N22O83Si13", "method": "A stack is periodic, with two abrupt interfaces on GaAs(001), and has no native oxide, interlayer, hydrogen or fixed charge. Both of the channel's faces end in Ga. The insulator has just enough extra anions to take the electrons of the faces' cut bonds. The insulator was melted and quenched between the faces by the learned potential PET-MAD, with every mass set to 25 u, under restraints that keep the channel whole, its back bonds free of anions, the anions apart and the film unpolarised. Then r²SCAN relaxed it for up to about eight steps at one k-point, with the channel's inner planes held, and lined up the two sides by the potentials at their atoms. The insulator's edges are medians over 6 cells of the glass alone, which PET-MAD quenched and r²SCAN relaxed. They are from PBE0 with 1/ε∞ of exact exchange, in one snapshot of PET-MAD's zero-point and 300 K vibrations. The channel's edges are HSE06's at r²SCAN's lattice, with the valence edge raised as spin–orbit coupling raises r²SCAN's. The code is our DFT code, but for the channel's lattice and spin–orbit shift and the glass's ε∞, which are VASP's.", "check_against_measurements": {"summary": "This method failed its check, against internal photoemission from one group on 12 channels and photoemission from seven groups on silicon. Between channels, a change in the insulator's conduction edge over the channel's valence edge was 0.68 eV off (root mean square), where 0.5 was allowed and predicting no change gives 0.70. A change of insulator was 0.69 eV off for electrons, against 0.64, and 0.87 for holes, against 0.92. Without silica, both were about twice as far off as predicting no change. Against internal photoemission, the conduction edges of insulators other than silica lay 0.5 eV too low on silicon, on average, and 0.5 eV too high on germanium. Barriers for holes were 0.7 eV too high on average, and Al₂O₃'s and HfO₂'s on silicon 0.9 to 2.3 eV too high. Nine of the alloy channels weren't compared, SiGe among them. The channel's gap, which the barrier for electrons subtracts, is unchecked, as are the density, the permittivity and the bonds.", "properties": {}}, "caveats": ["The potential feels no long-range field, and it sets where the ions near the interface end up, and so the interface's dipole. Melting eight pairs again in r²SCAN moved their mean barriers by up to 0.7 eV, and the standard errors leave that out.", "A stack has a gap if r²SCAN gives it over 0.3 eV at its one k-point. The others are averaged in, and the mean is unsound if they are the majority.", "By our own rule, a cell is partly crystallised if its cations' strongest Bragg peak is over half a perfect crystal's. Glassy ones have 0.15 to 0.4 of it, and some lie between.", "The hybrid's gaps of these glasses can miss those of real films by about 2 eV either way. Silica's is 9.9 eV against a measured 8.9 (Afanas'ev and Stesmans, 2000)."], "this_stack": {"electron_barrier_ev": 0.762, "hole_barrier_ev": 2.349, "r2scan_gap_at_one_k_point_ev": 1.481}, "mean_of_all_stacks": {"electron_barrier_ev": 0.278, "hole_barrier_ev": 2.839, "percent_with_a_gap": 100.0}, "partly_crystallised": false, "strongest_bragg_peak_of_the_cations": 0.164, "mean_atom_of_the_channel_faces": {"bonds_to_insulator_anions": 1.812, "bonds_to_insulator_cations": 0.25, "bonds_along_the_face": 0.0, "share_with_under_four_bonds": 0.188}, "largest_force_left_ev_angstrom": 0.061, "quench_ps": 13.8, "structure_from_learned_potential": {"lattice_angstrom": [[11.336, 0.0, 0.0], [0.0, 11.336, 0.0], [0.0, 0.0, 34.648]], "sites_fractional": [["Ga", 0.9761, 0.9606, 0.4151], ["Ga", 0.2431, 0.2872, 0.4211], ["Ga", 0.0456, 0.5575, 0.409], ["Ga", 0.2804, 0.7568, 0.4027], ["Ga", 0.4681, 0.9642, 0.3982], ["Ga", 0.7469, 0.2295, 0.4152], ["Ga", 0.4774, 0.477, 0.4212], ["Ga", 0.7487, 0.735, 0.4055], ["As", 0.128, 0.388, 0.371], ["As", 0.3639, 0.1371, 0.3742], ["As", 0.1268, 0.8763, 0.37], ["As", 0.3886, 0.6097, 0.3679], ["As", 0.6237, 0.3705, 0.3763], ["As", 0.8796, 0.1163, 0.3724], ["As", 0.6299, 0.8696, 0.3661], ["As", 0.8835, 0.6249, 0.3653], ["Ga", 0.0007, 0.2506, 0.3303], ["Ga", 0.2481, 0.0076, 0.3294], ["Ga", 0.005, 0.7557, 0.3263], ["Ga", 0.2535, 0.5011, 0.3271], ["Ga", 0.4991, 0.2499, 0.3309], ["Ga", 0.7548, 0.0026, 0.3276], ["Ga", 0.5012, 0.7444, 0.3268], ["Ga", 0.7472, 0.4937, 0.3294], ["As", 0.125, 0.125, 0.2863], ["As", 0.375, 0.375, 0.2863], ["As", 0.125, 0.625, 0.2863], ["As", 0.375, 0.875, 0.2863], ["As", 0.625, 0.125, 0.2863], ["As", 0.875, 0.375, 0.2863], ["As", 0.625, 0.625, 0.2863], ["As", 0.875, 0.875, 0.2863], ["Ga", 0.0, 0.0, 0.2454], ["Ga", 0.25, 0.25, 0.2454], ["Ga", 0.0, 0.5, 0.2454], ["Ga", 0.25, 0.75, 0.2454], ["Ga", 0.5, 0.0, 0.2454], ["Ga", 0.75, 0.25, 0.2454], ["Ga", 0.5, 0.5, 0.2454], ["Ga", 0.75, 0.75, 0.2454], ["As", 0.125, 0.375, 0.2045], ["As", 0.375, 0.125, 0.2045], ["As", 0.125, 0.875, 0.2045], ["As", 0.375, 0.625, 0.2045], ["As", 0.625, 0.375, 0.2045], ["As", 0.875, 0.125, 0.2045], ["As", 0.625, 0.875, 0.2045], ["As", 0.875, 0.625, 0.2045], ["Ga", 0.0, 0.25, 0.1636], ["Ga", 0.25, 0.0, 0.1636], ["Ga", 0.0, 0.75, 0.1636], ["Ga", 0.25, 0.5, 0.1636], ["Ga", 0.5, 0.25, 0.1636], ["Ga", 0.75, 0.0, 0.1636], ["Ga", 0.5, 0.75, 0.1636], ["Ga", 0.75, 0.5, 0.1636], ["As", 0.125, 0.125, 0.1227], ["As", 0.375, 0.375, 0.1227], ["As", 0.125, 0.625, 0.1227], ["As", 0.375, 0.875, 0.1227], ["As", 0.625, 0.125, 0.1227], ["As", 0.875, 0.375, 0.1227], ["As", 0.625, 0.625, 0.1227], ["As", 0.875, 0.875, 0.1227], ["Ga", 0.9979, 0.001, 0.0788], ["Ga", 0.2504, 0.2465, 0.0828], ["Ga", 0.9928, 0.508, 0.0828], ["Ga", 0.2503, 0.7515, 0.0811], ["Ga", 0.5005, 0.0039, 0.0823], ["Ga", 0.7494, 0.2494, 0.0793], ["Ga", 0.5042, 0.4996, 0.0828], ["Ga", 0.7537, 0.7496, 0.0812], ["As", 0.1231, 0.3808, 0.0462], ["As", 0.3779, 0.1331, 0.0408], ["As", 0.1273, 0.8735, 0.0373], ["As", 0.3904, 0.6319, 0.0432], ["As", 0.6123, 0.3761, 0.0365], ["As", 0.887, 0.1401, 0.0343], ["As", 0.6321, 0.8823, 0.0432], ["As", 0.8899, 0.6399, 0.0362], ["Ga", 0.0026, 0.3032, 0.9943], ["Ga", 0.2702, 0.9906, 0.0007], ["Ga", 0.0607, 0.7276, 0.9881], ["Ga", 0.2558, 0.5045, 0.0105], ["Ga", 0.4436, 0.2914, 0.9949], ["Ga", 0.733, 0.0298, 0.0023], ["Ga", 0.4973, 0.7739, 0.0013], ["Ga", 0.7792, 0.4802, 0.0095], ["Ga", 0.1545, 0.8473, 0.6256], ["O", 0.6809, 0.9216, 0.8884], ["N", 0.3748, 0.3574, 0.5404], ["O", 0.3728, 0.6353, 0.6514], ["O", 0.7794, 0.5663, 0.8221], ["O", 0.8801, 0.6456, 0.6611], ["Ga", 0.518, 0.6161, 0.9166], ["N", 0.0622, 0.7446, 0.9332], ["Ga", 0.8697, 0.745, 0.6181], ["O", 0.873, 0.7975, 0.5114], ["Si", 0.5819, 0.161, 0.6614], ["O", 0.2617, 0.1265, 0.765], ["O", 0.8375, 0.8835, 0.7236], ["O", 0.9048, 0.3996, 0.6952], ["O", 0.1326, 0.255, 0.4557], ["N", 0.462, 0.3698, 0.8547], ["Si", 0.6313, 0.0919, 0.4786], ["O", 0.072, 0.4594, 0.7524], ["O", 0.7368, 0.4655, 0.5036], ["O", 0.5488, 0.5945, 0.7952], ["Si", 0.4776, 0.9031, 0.7471], ["O", 0.1738, 0.6042, 0.9789], ["O", 0.6147, 0.872, 0.7419], ["Ga", 0.162, 0.1555, 0.6394], ["Ga", 0.222, 0.3722, 0.9294], ["Ga", 0.7822, 0.8775, 0.8507], ["O", 0.2253, 0.0852, 0.9614], ["Ga", 0.4081, 0.7472, 0.6134], ["O", 0.7014, 0.7768, 0.8148], ["Ga", 0.8794, 0.7075, 0.468], ["Ga", 0.7421, 0.8939, 0.7722], ["Ga", 0.3927, 0.8977, 0.4751], ["O", 0.263, 0.5899, 0.5096], ["O", 0.2082, 0.7942, 0.6763], ["Ga", 0.9232, 0.0047, 0.6347], ["N", 0.7399, 0.6242, 0.4507], ["O", 0.4635, 0.891, 0.6277], ["Ga", 0.0882, 0.8626, 0.7072], ["O", 0.7725, 0.2647, 0.562], ["O", 0.442, 0.137, 0.6585], ["Si", 0.6156, 0.6546, 0.6953], ["Si", 0.7084, 0.3191, 0.5987], ["O", 0.3475, 0.3927, 0.4451], ["O", 0.312, 0.3867, 0.9776], ["N", 0.4326, 0.9946, 0.9073], ["Ga", 0.4177, 0.8487, 0.9302], ["O", 0.1671, 0.0556, 0.5408], ["Ga", 0.771, 0.0248, 0.702], ["Ga", 0.7489, 0.2902, 0.5106], ["Ga", 0.9257, 0.6121, 0.8379], ["Ga", 0.1341, 0.6445, 0.4812], ["N", 0.3987, 0.8322, 0.525], ["Ga", 0.2722, 0.7429, 0.5373], ["O", 0.2837, 0.0145, 0.4693], ["N", 0.5582, 0.7491, 0.9496], ["O", 0.2087, 0.4654, 0.5923], ["Ga", 0.1989, 0.6512, 0.9253], ["O", 0.4863, 0.2331, 0.9486], ["Ga", 0.9118, 0.2684, 0.661], ["O", 0.0188, 0.7711, 0.5954], ["O", 0.4994, 0.4522, 0.9268], ["O", 0.6455, 0.1072, 0.4323], ["O", 0.6314, 0.5288, 0.6668], ["O", 0.324, 0.5868, 0.8227], ["Si", 0.4774, 0.3204, 0.9064], ["N", 0.5971, 0.2239, 0.4993], ["O", 0.8686, 0.8337, 0.4317], ["O", 0.4675, 0.2638, 0.7612], ["O", 0.3522, 0.7014, 0.9174], ["O", 0.81, 0.3647, 0.6309], ["Si", 0.1644, 0.1141, 0.7305], ["N", 0.4067, 0.8381, 0.4257], ["Ga", 0.0733, 0.3173, 0.7844], ["Ga", 0.3366, 0.1131, 0.9254], ["Si", 0.656, 0.6423, 0.8255], ["O", 0.8854, 0.1128, 0.6736], ["N", 0.9851, 0.5727, 0.4639], ["Ga", 0.8777, 0.9627, 0.4988], ["Ga", 0.171, 0.5106, 0.8407], ["N", 0.1307, 0.7964, 0.5101], ["O", 0.8065, 0.8946, 0.6257], ["Ga", 0.3663, 0.9962, 0.6613], ["O", 0.2081, 0.5097, 0.8973], ["Ga", 0.289, 0.0723, 0.576], ["O", 0.8384, 0.8018, 0.9449], ["Ga", 0.1503, 0.9748, 0.492], ["Ga", 0.852, 0.4655, 0.4634], ["O", 0.0742, 0.2857, 0.6582], ["O", 0.4156, 0.8263, 0.7803], ["N", 0.2378, 0.9994, 0.6223], ["Ga", 0.0191, 0.117, 0.5559], ["Ga", 0.824, 0.1371, 0.7965], ["Ga", 0.2601, 0.5146, 0.6401], ["O", 0.7351, 0.6343, 0.7219], ["Si", 0.3964, 0.1492, 0.776], ["Si", 0.6445, 0.5734, 0.4875], ["O", 0.6323, 0.4332, 0.5876], ["O", 0.9911, 0.4804, 0.8625], ["N", 0.0026, 0.023, 0.4666], ["Ga", 0.3097, 0.2861, 0.846], ["O", 0.4418, 0.0863, 0.5571], ["O", 0.2685, 0.6612, 0.7455], ["Ga", 0.3748, 0.4663, 0.4971], ["Ga", 0.6324, 0.8967, 0.6381], ["O", 0.0746, 0.6267, 0.8119], ["Ga", 0.5366, 0.5065, 0.6211], ["N", 0.9317, 0.2582, 0.8059], ["O", 0.1706, 0.6568, 0.429], ["Ga", 0.5532, 0.2465, 0.8338], ["Ga", 0.8007, 0.4968, 0.668], ["Ga", 0.3988, 0.6674, 0.7804], ["Ga", 0.6177, 0.2112, 0.747], ["Ga", 0.5097, 0.9362, 0.5429], ["Si", 0.9205, 0.7169, 0.9188], ["Ga", 0.1137, 0.6152, 0.7578], ["O", 0.8934, 0.7466, 0.8712], ["O", 0.0898, 0.2384, 0.7359], ["O", 0.8443, 0.3209, 0.8959], ["O", 0.066, 0.3504, 0.9455], ["N", 0.5121, 0.5276, 0.472], ["O", 0.3699, 0.8693, 0.9835], ["O", 0.6263, 0.2236, 0.6208], ["Ga", 0.3408, 0.7196, 0.6993], ["Ga", 0.9084, 0.3398, 0.8496], ["Ga", 0.0046, 0.8178, 0.5452], ["O", 0.755, 0.0582, 0.4991], ["O", 0.0947, 0.9913, 0.7376], ["Ga", 0.0783, 0.3924, 0.7022], ["O", 0.6236, 0.8564, 0.5721], ["O", 0.2587, 0.7502, 0.5919], ["O", 0.3993, 0.891, 0.7063], ["O", 0.6716, 0.2262, 0.8005], ["Ga", 0.4749, 0.232, 0.5322], ["N", 0.6468, 0.028, 0.6684], ["O", 0.5753, 0.2091, 0.8868], ["N", 0.8187, 0.9783, 0.8106], ["O", 0.7524, 0.1099, 0.7465], ["N", 0.6607, 0.0096, 0.9577], ["O", 0.2595, 0.2308, 0.5973], ["O", 0.5412, 0.984, 0.4901], ["O", 0.3989, 0.4154, 0.6215], ["O", 0.9699, 0.226, 0.523], ["O", 0.0215, 0.8964, 0.6588], ["Si", 0.3088, 0.3653, 0.5848], ["N", 0.5763, 0.6247, 0.867], ["Ga", 0.6889, 0.8537, 0.9385], ["O", 0.0127, 0.1183, 0.6093], ["O", 0.7656, 0.6727, 0.5861], ["O", 0.018, 0.726, 0.7305], ["Ga", 0.8636, 0.7268, 0.7093], ["O", 0.5282, 0.653, 0.5918], ["O", 0.4032, 0.1579, 0.8236], ["Ga", 0.5874, 0.0583, 0.9115], ["O", 0.2255, 0.1102, 0.6883], ["O", 0.868, 0.3872, 0.978], ["N", 0.8414, 0.2953, 0.4592], ["Ga", 0.9228, 0.4276, 0.9247], ["O", 0.6244, 0.2501, 0.696], ["O", 0.633, 0.6693, 0.5226], ["N", 0.3195, 0.2651, 0.9018], ["O", 0.4903, 0.6595, 0.7181], ["Si", 0.6437, 0.7119, 0.5668], ["Ga", 0.4661, 0.5266, 0.8411], ["O", 0.4801, 0.0429, 0.7599], ["O", 0.1797, 0.5041, 0.6836], ["O", 0.6369, 0.755, 0.6635], ["N", 0.1851, 0.356, 0.8223], ["O", 0.881, 0.5814, 0.9276], ["Ga", 0.9917, 0.2032, 0.4713], ["O", 0.943, 0.9721, 0.5491]]}, "structure_after_r2scan": {"lattice_angstrom": [[11.336, 0.0, 0.0], [0.0, 11.336, 0.0], [0.0, 0.0, 34.648]], "sites_fractional": [["Ga", 0.9705, 0.9566, 0.4139], ["Ga", 0.237, 0.2819, 0.4192], ["Ga", 0.0415, 0.5558, 0.4073], ["Ga", 0.2789, 0.757, 0.4021], ["Ga", 0.4733, 0.9682, 0.3995], ["Ga", 0.7375, 0.2226, 0.4139], ["Ga", 0.4696, 0.4727, 0.4199], ["Ga", 0.7433, 0.7317, 0.4034], ["As", 0.1247, 0.3877, 0.3698], ["As", 0.3617, 0.1348, 0.3742], ["As", 0.1247, 0.8754, 0.3698], ["As", 0.3858, 0.608, 0.3674], ["As", 0.6191, 0.368, 0.3759], ["As", 0.8754, 0.1134, 0.3719], ["As", 0.6273, 0.8689, 0.3651], ["As", 0.8803, 0.6223, 0.3639], ["Ga", 0.9991, 0.2499, 0.3302], ["Ga", 0.2475, 0.0063, 0.3294], ["Ga", 0.004, 0.7547, 0.3262], ["Ga", 0.2513, 0.4998, 0.3265], ["Ga", 0.4963, 0.2474, 0.3306], ["Ga", 0.7527, 0.0005, 0.327], ["Ga", 0.4988, 0.7429, 0.3266], ["Ga", 0.7441, 0.4906, 0.3291], ["As", 0.125, 0.125, 0.2863], ["As", 0.375, 0.375, 0.2863], ["As", 0.125, 0.625, 0.2863], ["As", 0.375, 0.875, 0.2863], ["As", 0.625, 0.125, 0.2863], ["As", 0.875, 0.375, 0.2863], ["As", 0.625, 0.625, 0.2863], ["As", 0.875, 0.875, 0.2863], ["Ga", 0.0, 0.0, 0.2454], ["Ga", 0.25, 0.25, 0.2454], ["Ga", 0.0, 0.5, 0.2454], ["Ga", 0.25, 0.75, 0.2454], ["Ga", 0.5, 0.0, 0.2454], ["Ga", 0.75, 0.25, 0.2454], ["Ga", 0.5, 0.5, 0.2454], ["Ga", 0.75, 0.75, 0.2454], ["As", 0.125, 0.375, 0.2045], ["As", 0.375, 0.125, 0.2045], ["As", 0.125, 0.875, 0.2045], ["As", 0.375, 0.625, 0.2045], ["As", 0.625, 0.375, 0.2045], ["As", 0.875, 0.125, 0.2045], ["As", 0.625, 0.875, 0.2045], ["As", 0.875, 0.625, 0.2045], ["Ga", 0.0, 0.25, 0.1636], ["Ga", 0.25, 0.0, 0.1636], ["Ga", 0.0, 0.75, 0.1636], ["Ga", 0.25, 0.5, 0.1636], ["Ga", 0.5, 0.25, 0.1636], ["Ga", 0.75, 0.0, 0.1636], ["Ga", 0.5, 0.75, 0.1636], ["Ga", 0.75, 0.5, 0.1636], ["As", 0.125, 0.125, 0.1227], ["As", 0.375, 0.375, 0.1227], ["As", 0.125, 0.625, 0.1227], ["As", 0.375, 0.875, 0.1227], ["As", 0.625, 0.125, 0.1227], ["As", 0.875, 0.375, 0.1227], ["As", 0.625, 0.625, 0.1227], ["As", 0.875, 0.875, 0.1227], ["Ga", 0.9979, 0.0001, 0.0786], ["Ga", 0.2501, 0.2466, 0.0826], ["Ga", 0.9931, 0.5074, 0.0824], ["Ga", 0.2495, 0.7518, 0.0807], ["Ga", 0.5004, 0.0039, 0.0819], ["Ga", 0.7489, 0.2494, 0.0791], ["Ga", 0.5039, 0.4994, 0.0824], ["Ga", 0.7533, 0.7497, 0.081], ["As", 0.1219, 0.3793, 0.0456], ["As", 0.3762, 0.1321, 0.04], ["As", 0.1243, 0.8713, 0.0366], ["As", 0.3888, 0.6313, 0.0425], ["As", 0.6087, 0.3727, 0.0359], ["As", 0.8848, 0.1385, 0.0338], ["As", 0.6299, 0.8803, 0.0422], ["As", 0.8892, 0.6395, 0.0354], ["Ga", 0.9992, 0.3002, 0.9944], ["Ga", 0.2667, 0.9897, 0.0002], ["Ga", 0.0556, 0.7253, 0.9869], ["Ga", 0.253, 0.5046, 0.0096], ["Ga", 0.438, 0.2896, 0.9934], ["Ga", 0.7303, 0.0279, 0.0014], ["Ga", 0.4928, 0.7732, 0.0002], ["Ga", 0.7749, 0.48, 0.0098], ["Ga", 0.1434, 0.8418, 0.6241], ["O", 0.6742, 0.9206, 0.8872], ["N", 0.3632, 0.3522, 0.5383], ["O", 0.3604, 0.6286, 0.6494], ["O", 0.768, 0.5653, 0.8198], ["O", 0.8691, 0.6398, 0.659], ["Ga", 0.5108, 0.6158, 0.9154], ["N", 0.055, 0.7411, 0.9317], ["Ga", 0.8582, 0.7385, 0.6161], ["O", 0.8631, 0.7926, 0.5093], ["Si", 0.5715, 0.1544, 0.6583], ["O", 0.2508, 0.1223, 0.763], ["O", 0.8241, 0.8776, 0.7216], ["O", 0.892, 0.394, 0.6932], ["O", 0.1204, 0.2515, 0.4517], ["N", 0.4519, 0.3687, 0.8526], ["Si", 0.62, 0.0876, 0.4771], ["O", 0.0581, 0.4553, 0.7502], ["O", 0.7289, 0.4628, 0.5015], ["O", 0.5356, 0.5937, 0.7938], ["Si", 0.4651, 0.8994, 0.7452], ["O", 0.1725, 0.6059, 0.978], ["O", 0.6024, 0.8679, 0.74], ["Ga", 0.1495, 0.1497, 0.6377], ["Ga", 0.2166, 0.3705, 0.9287], ["Ga", 0.7736, 0.8766, 0.8492], ["O", 0.2202, 0.0846, 0.961], ["Ga", 0.397, 0.7406, 0.6117], ["O", 0.6911, 0.7754, 0.8129], ["Ga", 0.8722, 0.7028, 0.466], ["Ga", 0.7283, 0.889, 0.771], ["Ga", 0.3857, 0.8914, 0.4735], ["O", 0.2553, 0.5854, 0.5077], ["O", 0.1965, 0.7879, 0.6747], ["Ga", 0.9109, 0.9987, 0.633], ["N", 0.7325, 0.6202, 0.4484], ["O", 0.4519, 0.8847, 0.6256], ["Ga", 0.0761, 0.8569, 0.7053], ["O", 0.7641, 0.2615, 0.5592], ["O", 0.4317, 0.131, 0.6535], ["Si", 0.6035, 0.6483, 0.6924], ["Si", 0.6986, 0.3127, 0.5962], ["O", 0.3399, 0.3882, 0.4434], ["O", 0.3078, 0.3863, 0.9764], ["N", 0.4272, 0.9945, 0.9067], ["Ga", 0.412, 0.8476, 0.9292], ["O", 0.1586, 0.0471, 0.539], ["Ga", 0.7579, 0.0193, 0.7005], ["Ga", 0.7368, 0.2884, 0.5082], ["Ga", 0.9144, 0.6099, 0.836], ["Ga", 0.1256, 0.6396, 0.4795], ["N", 0.3876, 0.8279, 0.5235], ["Ga", 0.2616, 0.7377, 0.5361], ["O", 0.2718, 0.0028, 0.4654], ["N", 0.5516, 0.7489, 0.9482], ["O", 0.1964, 0.4595, 0.5905], ["Ga", 0.1931, 0.6489, 0.9241], ["O", 0.4789, 0.2315, 0.9468], ["Ga", 0.8982, 0.2634, 0.659], ["O", 0.0072, 0.7657, 0.5936], ["O", 0.4921, 0.4509, 0.9244], ["O", 0.6274, 0.1012, 0.4301], ["O", 0.6185, 0.5228, 0.664], ["O", 0.3113, 0.5858, 0.8222], ["Si", 0.4686, 0.319, 0.9046], ["N", 0.5859, 0.22, 0.4974], ["O", 0.8644, 0.8285, 0.4293], ["O", 0.4541, 0.2593, 0.7564], ["O", 0.3452, 0.7008, 0.9154], ["O", 0.7975, 0.3603, 0.6286], ["Si", 0.154, 0.1103, 0.7285], ["N", 0.4111, 0.8342, 0.4241], ["Ga", 0.0617, 0.3145, 0.7826], ["Ga", 0.3304, 0.1126, 0.9248], ["Si", 0.6446, 0.6408, 0.8238], ["O", 0.87, 0.1077, 0.6708], ["N", 0.9777, 0.5677, 0.4615], ["Ga", 0.8684, 0.9577, 0.4967], ["Ga", 0.1571, 0.5073, 0.8395], ["N", 0.1205, 0.79, 0.5087], ["O", 0.7952, 0.8883, 0.6235], ["Ga", 0.3557, 0.9908, 0.6593], ["O", 0.1993, 0.5068, 0.8961], ["Ga", 0.2785, 0.0661, 0.5747], ["O", 0.8304, 0.7969, 0.9436], ["Ga", 0.141, 0.9669, 0.4905], ["Ga", 0.8439, 0.4607, 0.4612], ["O", 0.0603, 0.2792, 0.6562], ["O", 0.4023, 0.8226, 0.7781], ["N", 0.2264, 0.9937, 0.6208], ["Ga", 0.0111, 0.1113, 0.5541], ["Ga", 0.8103, 0.1367, 0.7941], ["Ga", 0.2492, 0.5074, 0.6384], ["O", 0.7241, 0.6253, 0.7184], ["Si", 0.3859, 0.1463, 0.7735], ["Si", 0.6368, 0.5705, 0.4854], ["O", 0.6176, 0.4236, 0.5849], ["O", 0.9837, 0.4788, 0.8589], ["N", 0.9946, 0.0181, 0.4653], ["Ga", 0.3003, 0.2858, 0.8442], ["O", 0.431, 0.0815, 0.5557], ["O", 0.2567, 0.6553, 0.7437], ["Ga", 0.3669, 0.4621, 0.4954], ["Ga", 0.6211, 0.8907, 0.6359], ["O", 0.0628, 0.6251, 0.8093], ["Ga", 0.5247, 0.4992, 0.6187], ["N", 0.9211, 0.2548, 0.8045], ["O", 0.1654, 0.6554, 0.4275], ["Ga", 0.5434, 0.2454, 0.8322], ["Ga", 0.7885, 0.4923, 0.6667], ["Ga", 0.3835, 0.6647, 0.78], ["Ga", 0.6065, 0.2116, 0.744], ["Ga", 0.498, 0.931, 0.5423], ["Si", 0.9132, 0.7135, 0.9174], ["Ga", 0.1012, 0.6108, 0.7561], ["O", 0.8846, 0.7438, 0.8696], ["O", 0.0784, 0.234, 0.734], ["O", 0.8454, 0.3147, 0.8957], ["O", 0.0614, 0.3486, 0.9456], ["N", 0.5045, 0.5233, 0.4703], ["O", 0.3656, 0.868, 0.9825], ["O", 0.6205, 0.2119, 0.6174], ["Ga", 0.3292, 0.7131, 0.6977], ["Ga", 0.9048, 0.3346, 0.849], ["Ga", 0.9933, 0.8129, 0.5434], ["O", 0.7488, 0.0569, 0.4941], ["O", 0.0837, 0.9876, 0.7348], ["Ga", 0.0661, 0.3859, 0.7005], ["O", 0.6129, 0.8498, 0.5707], ["O", 0.2475, 0.745, 0.5904], ["O", 0.3877, 0.8867, 0.7042], ["O", 0.659, 0.2264, 0.7976], ["Ga", 0.4646, 0.2274, 0.5309], ["N", 0.6333, 0.0208, 0.6669], ["O", 0.5673, 0.2092, 0.8849], ["N", 0.8047, 0.978, 0.8084], ["O", 0.7417, 0.111, 0.7437], ["N", 0.658, 0.0102, 0.9564], ["O", 0.246, 0.2251, 0.595], ["O", 0.5325, 0.9794, 0.4896], ["O", 0.387, 0.4086, 0.6193], ["O", 0.9686, 0.2233, 0.5216], ["O", 0.0105, 0.892, 0.657], ["Si", 0.2962, 0.3593, 0.5826], ["N", 0.5669, 0.624, 0.8654], ["Ga", 0.6826, 0.8533, 0.9372], ["O", 0.0024, 0.1101, 0.6073], ["O", 0.7543, 0.6651, 0.5843], ["O", 0.0058, 0.7203, 0.728], ["Ga", 0.8514, 0.7217, 0.7072], ["O", 0.5161, 0.6457, 0.5893], ["O", 0.3945, 0.1588, 0.8208], ["Ga", 0.5807, 0.0594, 0.9111], ["O", 0.2161, 0.1086, 0.6864], ["O", 0.8641, 0.3857, 0.9787], ["N", 0.8317, 0.2899, 0.4578], ["Ga", 0.9158, 0.4228, 0.9261], ["O", 0.6119, 0.2457, 0.6924], ["O", 0.6238, 0.6656, 0.5206], ["N", 0.3117, 0.2635, 0.9], ["O", 0.4793, 0.6551, 0.7152], ["Si", 0.6327, 0.7055, 0.565], ["Ga", 0.4545, 0.5266, 0.8406], ["O", 0.4678, 0.0384, 0.758], ["O", 0.1686, 0.4952, 0.6816], ["O", 0.6268, 0.7481, 0.6606], ["N", 0.1749, 0.3535, 0.8199], ["O", 0.8747, 0.5768, 0.925], ["Ga", 0.9834, 0.1976, 0.47], ["O", 0.9328, 0.9676, 0.5468]]}, "definitions": "The barrier for holes is the channel's valence edge less the insulator's, and that for electrons is the insulator's conduction edge less the channel's. By our own rule, the glass's valence edge passes over one filled level for every 20 anions, which in oxides usually puts it 0.2 to 0.7 eV under the highest, and with nitrogen can put it further. Its conduction edge passes over up to as many empty levels that are spread over fewer than ten atoms.", "run_times": ["r²SCAN and HSE06 on the channel's crystal in our DFT code (8 atoms): 46 s on 16 vCPUs (Intel Xeon).", "melt, quench and vibrations of the glass with PET-MAD, 6 runs (125 atoms): 1,916 to 2,799 s each on 4 vCPUs (AMD EPYC).", "r²SCAN relaxation of the glass in our DFT code, 6 runs (125 atoms): 270 to 774 s each on 16 vCPUs (AMD EPYC, Intel Xeon).", "levels of the glass in our DFT code, once with HSE06 and twice with dielectric-dependent PBE0, 6 runs (125 atoms): 382 to 780 s each on 16 vCPUs (AMD EPYC).", "melt and quench of the insulator on the channel with PET-MAD, 10 runs (258 atoms): 721 to 1,705 s each on 16 vCPUs (AMD EPYC, Intel Xeon).", "r²SCAN relaxation of the stack in our DFT code, 10 runs (258 atoms): 354 to 701 s each on 16 vCPUs (AMD EPYC, Intel Xeon)."]}